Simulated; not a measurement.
{"formula": "MgAu4Bi5", "space_group": "C2/m", "property": "Mössbauer parameters", "of": {"nucleus": "197Au"}, "method": {"name": "r²SCAN+rVV10", "program": "dft", "known_error": "Those of linear gold(I) were 11 to 38% too small, and those of square-planar gold(III) up to 1.9 mm/s off, most of all where the measured one is near zero."}, "notes": ["Spin–orbit coupling is left out, which can move the gradients at and beside Au and Bi. In our tests it moved some heavy elements' by next to nothing, and Bi's in Bi₂Se₃ by over half.", "The line was fitted to shifts from −1.47 to +2.45 mm/s, so one outside that range may be further off."], "caution": "The crystal's structure or ground state is in some doubt; see the notes after the results.", "structure": {"cell": {"a": 17.111, "b": 4.442, "c": 7.345, "beta": 108.74}, "sites": [["Mg", "2a", 0, 0, 0], ["Au", "4i", 0.1567, 0, 0.2659], ["Au", "4i", 0.5101, 0, 0.7838], ["Bi", "2c", 0, 0, 0.5], ["Bi", "4i", 0.3304, 0, -0.0399], ["Bi", "4i", 0.3463, 0, 0.488]], "relaxed_in": "r²SCAN+rVV10", "starting_structure": "a calculated one from the Alexandria database"}, "values": {"sites": {"Au1": {"isomer_shift_mm_per_s": null, "quadrupole_splitting_mm_per_s": 2.53, "Vzz_1e21_V_per_m2": 22.1, "asymmetry": 0.71, "Vzz_axis": "at 25° to its shortest bond (to Mg)"}, "Au2": {"isomer_shift_mm_per_s": null, "quadrupole_splitting_mm_per_s": -1.89, "Vzz_1e21_V_per_m2": -17.8, "asymmetry": 0.05, "Vzz_axis": "towards a neighbouring Bi"}}}, "ground_state": {"method": "r²SCAN+rVV10", "program": "dft", "energy_above_hull_meV_per_atom": 125, "magnetic_order": "none"}, "notes_on_the_results": {"notes": ["The parameters are for atoms at rest. Velocities are for the γ ray of 77.3 keV. The splitting has the sign of eQVzz, for the ground level's tabulated quadrupole moment Q of +547 mb (Stone, IAEA, INDC(NDS)-0833, 2021). A site's number counts its element's sites in the structure's order.", "At Au1 the isomer shift comes out as +3.67 mm/s.", "At Au2 the isomer shift comes out as +4.16 mm/s.", "By Löwdin's projections in the DFT code, Au1's d orbitals hold 9.67 electrons, and dxy + dx²−y² − (dxz + dyz)/2 − dz² is −0.09, with z along the axis of Vzz; Au2's d orbitals hold 9.73 electrons, and dxy + dx²−y² − (dxz + dyz)/2 − dz² is +0.07, with z along the axis of Vzz. These counts move charge from anions to cations, so they compare only between sites with like neighbours, and to about 0.03 electron. A positive imbalance makes Vzz more positive, but uneven p orbitals, which aren't counted, often outweigh it.", "The isomer shift is against a source in Pt, from the density at the nucleus by a straight line that is fitted to the measured shifts of 12 sites. It misses those by nearly a fifth of their range, so the shift isn't given as a value.", "The remaining notes are on the crystal's structure and ground state.", "The crystal's relaxation moved far from the starting structure."]}, "run_times": {"this_property": ["r²SCAN+rVV10 single point with electric field gradients (10 atoms, 1,617 k-points): 2.0 min on 16 vCPUs (Intel Xeon).", "r²SCAN+rVV10 single point with electric field gradients on a coarser k-mesh as a check (10 atoms, 768 k-points): 59 s on 16 vCPUs (Intel Xeon).", "r²SCAN+rVV10 single point (10 atoms, 405 k-points): 30 s on 16 vCPUs (Intel Xeon).", "Together these used 55 vCPU-minutes."]}}